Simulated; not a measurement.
{"formula": "C11H15NO5", "space_group": "P-1", "property": "relaxed structure and formation energy", "method": {"name": "r²SCAN+rVV10", "program": "dft", "known_error": "On molecular and organic crystals with hydrogen in our tests, none with a Hubbard U, it put 14 formation energies 0.1 eV per atom below their measured enthalpies, and made volumes 5% too small, on average. Its competing phases and elements may have used any of our builds. Put on one zero, their energies agreed within 0.13 meV per atom in nine of ten, but about one magnetic run in fifty ended in another state."}, "notes": ["The hull is built from a list of measured and predicted phases of these elements, in the same method. Most of those were relaxed by a learned potential and then loosely by DFT, which in a few left the potential's cell as it was.", "The formation energy leaves out zero-point energy, which matters with so much hydrogen.", "The cohesive energy is relative to free atoms, and not to free molecules.", "An organic compound can lie far above the hull and still keep, since its bonds change only over high barriers.", "The groups are judged by their atoms' distances, and leave out bonds to metals.", "A label such as C1 counts that element's sites, in the structure's order.", "The formation energy is relative to graphite, H₂ molecules, O₂ molecules and N₂ molecules.", "Our list of phases has no other structure of this formula, so none was compared.", "In a crystal of molecules, the gap in r²SCAN+rVV10 was typically 35 to 45% narrower than by G₀W₀ in our tests."], "structure": {"cell": {"a": 6.116, "b": 7.098, "c": 13.371, "alpha": 77.8, "beta": 77.42, "gamma": 82.24}, "sites": [["C", "2i", 0.0485, 0.1726, 0.0909], ["C", "2i", 0.0455, 0.2784, 0.4088], ["C", "2i", 0.1397, 0.0283, 0.172], ["C", "2i", 0.1626, 0.2064, 0.9922], ["C", "2i", 0.1597, 0.6521, 0.0687], ["C", "2i", 0.1778, 0.674, 0.627], ["C", "2i", 0.2775, 0.4707, 0.6142], ["C", "2i", 0.2672, 0.6704, 0.7968], ["C", "2i", 0.2823, 0.6837, 0.9729], ["C", "2i", 0.3371, 0.8276, 0.5731], ["C", "2i", 0.4675, 0.8837, 0.2317], ["H", "2i", 0.019, 0.2788, 0.4922], ["H", "2i", 0.1194, 0.1351, 0.3952], ["H", "2i", 0.1631, 0.3843, 0.3662], ["H", "2i", 0.169, 0.3636, 0.664], ["H", "2i", 0.2262, 0.5999, 0.1391], ["H", "2i", 0.2602, 0.9696, 0.5879], ["H", "2i", 0.2912, 0.4576, 0.5331], ["H", "2i", 0.3316, 0.142, 0.9684], ["H", "2i", 0.3715, 0.8311, 0.4892], ["H", "2i", 0.3845, 0.9042, 0.31], ["H", "2i", 0.3573, 0.0868, 0.7837], ["H", "2i", 0.4444, 0.4414, 0.6331], ["H", "2i", 0.4542, 0.7364, 0.2233], ["H", "2i", 0.4636, 0.6618, 0.9565], ["H", "2i", 0.4963, 0.7962, 0.5998], ["O", "2i", 0.0265, 0.9277, 0.2441], ["O", "2i", 0.0738, 0.3141, 0.9114], ["O", "2i", 0.1124, 0.6844, 0.739], ["O", "2i", 0.3645, 0.0216, 0.1558], ["O", "2i", 0.4617, 0.6007, 0.779], ["N", "2i", 0.1773, 0.7465, 0.8858]], "relaxed_in": "r²SCAN+rVV10", "before_relaxation": {"source": "a measured one from the Crystallography Open Database", "space_group": "P-1", "cell": {"a": 6.223, "b": 7.316, "c": 13.552, "alpha": 77.03, "beta": 76.91, "gamma": 81.55}, "sites": [["C", "2i", 0.0425, 0.1735, 0.092], ["C", "2i", 0.0501, 0.2726, 0.4037], ["C", "2i", 0.1311, 0.0267, 0.1722], ["C", "2i", 0.1548, 0.2113, 0.9953], ["C", "2i", 0.1644, 0.6483, 0.0641], ["C", "2i", 0.1723, 0.6766, 0.6296], ["C", "2i", 0.2649, 0.4764, 0.6186], ["C", "2i", 0.2665, 0.6711, 0.7963], ["C", "2i", 0.2856, 0.6841, 0.9699], ["C", "2i", 0.3325, 0.8214, 0.5726], ["C", "2i", 0.456, 0.8819, 0.2308], ["H", "2i", 0.028, 0.276, 0.4777], ["H", "2i", 0.111, 0.142, 0.3923], ["H", "2i", 0.157, 0.364, 0.365], ["H", "2i", 0.162, 0.384, 0.664], ["H", "2i", 0.222, 0.605, 0.1274], ["H", "2i", 0.27, 0.947, 0.5828], ["H", "2i", 0.276, 0.461, 0.5464], ["H", "2i", 0.302, 0.158, 0.9723], ["H", "2i", 0.359, 0.823, 0.4963], ["H", "2i", 0.387, 0.904, 0.3019], ["H", "2i", 0.39, 0.093, 0.784], ["H", "2i", 0.412, 0.445, 0.6329], ["H", "2i", 0.442, 0.759, 0.2229], ["H", "2i", 0.443, 0.669, 0.9559], ["H", "2i", 0.476, 0.792, 0.594], ["O", "2i", 0.0199, 0.926, 0.2416], ["O", "2i", 0.0674, 0.3246, 0.9156], ["O", "2i", 0.1114, 0.6902, 0.7398], ["O", "2i", 0.3532, 0.0203, 0.1561], ["O", "2i", 0.4556, 0.599, 0.7779], ["N", "2i", 0.1814, 0.748, 0.8833]]}}, "values": {"formation_energy_eV_per_atom": -0.334, "energy_above_hull_meV_per_atom": 234, "cohesive_energy_eV_per_atom": 4.67, "band_gap_eV": 2.47, "gap_is_direct": true, "least_direct_gap_eV": 2.47, "density_g_per_cm3": 1.45, "volume_Å3_per_atom": 8.61, "magnetic_order": "none", "covalent_groups_of_non_metals_per_formula_unit": {"C11H15NO5": 1}, "dimensions_of_bonding": 0, "is_polar": false, "nearest_neighbours_Å": {"C–H": 1.08, "C–O": 1.21, "C–C": 1.33, "C–N": 1.38}, "neighbours": {"C1": "2 C at 1.34 and 1.48 Å and 1 N at 1.42 Å", "C2, C7 and C10": "3 H at 1.09 Å and 1 C at 1.52 Å", "C3": "2 O at 1.21 and 1.34 Å (124° apart) and 1 C at 1.48 Å", "C4 and C5": "1 H at 1.08 Å, 1 C at 1.33 to 1.34 Å and 1 O at 1.36 to 1.39 Å (C–C–O 122 to 124°)", "C6": "1 O at 1.48 Å and 3 C at 1.52 Å", "C8": "2 O at 1.22 and 1.33 Å and 1 N at 1.38 Å", "C9": "1 H at 1.08 Å, 1 C at 1.33 Å and 1 N at 1.41 Å (C–C–N 120°)", "C11": "3 H at 1.09 Å and 1 O at 1.44 Å", "H1, H2, H3, H4, H5, H6, H7, H8, H9, H10, H11, H12, H13, H14 and H15": "1 C at 1.08 to 1.09 Å", "O1 and O5": "1 C at 1.21 to 1.22 Å", "O2, O3 and O4": "2 C at 1.33 to 1.48 Å (115 to 121° apart)", "N": "3 C (1 at 1.38, 1 at 1.41 and 1 at 1.42 Å)"}, "lowest_mixture_of_other_formulas": [{"formula": "H2O", "space_group": "R-3", "share_of_atoms": 0.375, "formation_energy_eV_per_atom": -1.067, "structure_is_from": "the Materials Project"}, {"formula": "C", "share_of_atoms": 0.328}, {"formula": "NH3·H2O", "space_group": "Pbca", "share_of_atoms": 0.219, "formation_energy_eV_per_atom": -0.675}, {"formula": "CH4", "space_group": "I-43m", "share_of_atoms": 0.078, "formation_energy_eV_per_atom": -0.258, "structure_is_from": "the Materials Project"}], "energy_above_that_mixture_meV_per_atom": 234}, "measured": ["Measured at 100 K: a = 6.223 Å, b = 7.316 Å, c = 13.552 Å, α = 77.03°, β = 76.91° and γ = 81.55° (Journal of Organic Chemistry, 2009; COD 4024461). The relaxed volume is 5.4% smaller. In the measured cell, the relaxed fractional coordinates put every atom but H within 0.11 Å of its measured place, and every H within 0.22 Å. A measured place of H is often rough, above all where it was found with X-rays, which hardly see H and put it too near the atom that it is bonded to."], "notes_on_the_results": {"notes": ["DFT reaches this structure both by itself and after a learned potential has taken the relaxation's first steps. No distortion of lower symmetry was looked for, except any that an order of spins or orbitals brings, so the crystal may be unstable against one.", "Its volume ends 5% smaller than in the measured structure from which it began. The calculation leaves out thermal and zero-point expansion.", "The strongest bonds, judged by their lengths, form separate C₁₁H₁₅O₅N groups, and the shortest contact between those is H–H at 2.22 Å. Between atoms other than H it is C–O at 2.92 Å.", "No moments survive from a start with parallel spins.", "The band gap is direct, at the zone-boundary point k = (0, 0, 0.5). Here k is in the reciprocal axes of the conventional cell."]}, "run_times": {"relaxation_and_ground_state": ["The learned potential PET-MAD, first guess at the structure, which DFT may not use (64 atoms): 29 s on 4 vCPUs (Intel Xeon).", "r²SCAN+rVV10 single point, 2 runs (64 atoms, spin-polarised): 15 s (18 k-points) and 34 s (20 k-points) on 16 vCPUs (Intel Xeon).", "r²SCAN+rVV10 relaxation, 5 runs (64 atoms): from 17 s (24 k-points, 2 steps) to 30 s (18 k-points, 15 steps) on 16 vCPUs, summing to 1.9 min.", "r²SCAN+rVV10 single point with band energies, 2 runs (64 atoms, 24 k-points): 18 s (bands at 64 k-points) and 50 s (bands at 110 k-points) on 16 vCPUs.", "Together these used 63 vCPU-minutes."]}}